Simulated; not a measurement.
{"series": "Loss of a proton from Ni(II) with n × 1,2,4-triazole, at a net charge of +2", "what_changes": "the number of ligands, n", "about": "These values are gathered from the members' own records, and the series may have further members that aren't given here. A pair of members is compared in the methods that have both. The methods disagree on it if two put it in opposite orders, each by more than any stated margin, and it's otherwise too close to tell if one is within that margin. Signs are counted likewise. A percentage is null where the mean size is within the margin. Agreement between methods doesn't show that they're right.", "quantities": [{"quantity": "pKa, with 12 outer waters", "methods_and_checks": ["Single points in def2-TZVPD and SMD water, with any CCSD(T) in a local approximation (DLPNO) and near its basis limit, on B3LYP-D4's structures and vibrations of the lowest forms that a learned potential proposed, at 25 °C. Any CCSD(T) has ωB97M-V's outer waters. All methods share their arrangements, which scatter by about 6 kJ/mol a solute, so small differences between members may be chance. Against 183 pKa values of complexes and oxoacids that were measured, or follow from measured constants, ωB97M-V's values with 12 outer waters were 1.6 powers of ten off on average (26% of their mean size), with a mean error of −0.3. The other methods' average misses were: PBE0-D3(BJ) 2.2, r²SCAN-D4 2.6, CCSD(T) 2.1 (on 81). Between like-charged cases that differ only in the ion or the ligand, the 1548 changes were off by 55% of their measured mean size, and 90% of the 1221 of a power of ten or more had the right sign. Within one oxidation state, the 563 changes were off by 80% of their measured mean size, and 85% of the 362 of a power of ten or more had the right sign. The check of ωB97M-V, whose marks were 2 powers of ten, 50% and 85%, was missed. "], "members": [{"member": "n = 1", "note": "[Ni(C₂H₃N₃)(H₂O)₅]²⁺ ⇌ [Ni(C₂H₂N₃)(H₂O)₅]⁺ + H⁺.", "ωB97M-V": 5.2, "PBE0-D3(BJ)": 4.5, "r²SCAN-D4": 3.7}, {"member": "n = 2", "note": "[Ni(C₂H₃N₃)₂(H₂O)₄]²⁺ ⇌ [Ni(C₂H₂N₃)(C₂H₃N₃)(H₂O)₄]⁺ + H⁺.", "ωB97M-V": 8.6, "PBE0-D3(BJ)": 6.3, "r²SCAN-D4": 6.2}], "agreement": {"margin": 0.5, "all methods": {"on_each_member's_sign": {"agree": 2, "disagree": 0}, "on_each_pair's_order": {"agree": 1, "disagree": 0}}, "PBE0-D3(BJ) against ωB97M-V": {"on_each_member's_sign": {"agree": 2, "disagree": 0}, "on_each_pair's_order": {"agree": 1, "disagree": 0}, "mean_difference": -1.5, "mean_absolute_difference_as_percent_of_the_mean_size": 21.7, "mean_absolute_difference_in_changes_between_members_as_percent_of_their_mean_size": 47.1}, "r²SCAN-D4 against ωB97M-V": {"on_each_member's_sign": {"agree": 2, "disagree": 0}, "on_each_pair's_order": {"agree": 1, "disagree": 0}, "mean_difference": -1.95, "mean_absolute_difference_as_percent_of_the_mean_size": 28.3, "mean_absolute_difference_in_changes_between_members_as_percent_of_their_mean_size": 26.5}}}, {"quantity": "pKa, with no outer waters", "methods_and_checks": ["Single points in def2-TZVPD and SMD water, with any CCSD(T) in a local approximation (DLPNO) and near its basis limit, on B3LYP-D4's structures and vibrations of the lowest forms that a learned potential proposed, at 25 °C. Each species' form was chosen by ωB97M-V, allowing for outer waters, and so needn't be its lowest without them, or in another method. Against 184 pKa values of complexes and oxoacids that were measured, or follow from measured constants, ωB97M-V's values with no outer waters were 3.7 powers of ten off on average (61% of their mean size), with a mean error of −1.6. The other methods' average misses were: PBE0-D3(BJ) 3.7, r²SCAN-D4 3.6, LC-ωPBE-D3(BJ) 3.8, CCSD(T) 4.3 (on 98). Between like-charged cases that differ only in the ion or the ligand, the 1583 changes were off by 91% of their measured mean size, and 87% of the 1256 of a power of ten or more had the right sign. Within one oxidation state, the 564 changes were off by 118% of their measured mean size, and 85% of the 363 of a power of ten or more had the right sign. The check of ωB97M-V, whose marks were 2 powers of ten, 50% and 85%, was missed. "], "members": [{"member": "n = 1", "note": "[Ni(C₂H₃N₃)(H₂O)₅]²⁺ ⇌ [Ni(C₂H₂N₃)(H₂O)₅]⁺ + H⁺.", "ωB97M-V": 4.2, "PBE0-D3(BJ)": 6.6, "r²SCAN-D4": 5.3, "LC-ωPBE-D3(BJ)": 7.5}, {"member": "n = 2", "note": "[Ni(C₂H₃N₃)₂(H₂O)₄]²⁺ ⇌ [Ni(C₂H₂N₃)(C₂H₃N₃)(H₂O)₄]⁺ + H⁺.", "ωB97M-V": 5.1, "PBE0-D3(BJ)": 7.3, "r²SCAN-D4": 5.9, "LC-ωPBE-D3(BJ)": 8.3}], "agreement": {"margin": 0.5, "all methods": {"on_each_member's_sign": {"agree": 2, "disagree": 0}, "on_each_pair's_order": {"agree": 1, "disagree": 0}}, "PBE0-D3(BJ) against ωB97M-V": {"on_each_member's_sign": {"agree": 2, "disagree": 0}, "on_each_pair's_order": {"agree": 1, "disagree": 0}, "mean_difference": 2.3, "mean_absolute_difference_as_percent_of_the_mean_size": 49.5, "mean_absolute_difference_in_changes_between_members_as_percent_of_their_mean_size": 22.2}, "r²SCAN-D4 against ωB97M-V": {"on_each_member's_sign": {"agree": 2, "disagree": 0}, "on_each_pair's_order": {"agree": 1, "disagree": 0}, "mean_difference": 0.95, "mean_absolute_difference_as_percent_of_the_mean_size": 20.4, "mean_absolute_difference_in_changes_between_members_as_percent_of_their_mean_size": 33.3}, "LC-ωPBE-D3(BJ) against ωB97M-V": {"on_each_member's_sign": {"agree": 2, "disagree": 0}, "on_each_pair's_order": {"agree": 1, "disagree": 0}, "mean_difference": 3.25, "mean_absolute_difference_as_percent_of_the_mean_size": 69.9, "mean_absolute_difference_in_changes_between_members_as_percent_of_their_mean_size": 11.1}}}]}